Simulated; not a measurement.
{"formula": "W2C", "space_group": "Pbcn", "property": "electron–phonon coupling and superconductivity", "method": {"name": "Harmonic phonons and their coupling to the electrons by linear response in PBEsol, with spin–orbit coupling, and then the isotropic Eliashberg equations, with an assumed μ* of 0.13, the conventional value (arXiv:cond-mat/9604124), which we take at the phonons' root mean square energy", "program": "dft", "known_error": "In our tests on 11 heavy superconductors it gave 0.4 to 3.4 times the measured transition temperatures, and typically 0.8 times."}, "notes": ["The mesh of phonons stands for a supercell 11 Å wide. The electrons' smearing of 0.4 eV, with which the phonons were calculated, can hide a weak charge-density wave. For the sums over the Fermi surface, the phonons and their coupling were interpolated onto a much denser mesh.", "Our own script gets the gap at 0 K, which is Δ and not 2Δ, from the isotropic transition by Mitrović's fit, the coherence length from that gap, and the penetration depth from λ and the plasma energy, as means over directions for a crystal without defects.", "It's in PBEsol since the DFT code's linear response in r²SCAN doesn't take spin–orbit coupling."], "caution": "Some of these results are doubtful; see the notes after them.", "structure": {"cell": {"a": 4.716, "b": 6.079, "c": 5.207}, "sites": [["W", "8d", 0.244, 0.1232, 0.0811], ["C", "4c", 0, 0.3788, 0.25]], "relaxed_in": "r²SCAN", "starting_structure": "a calculated one from the Materials Project"}, "values": {"electron_phonon_coupling_lambda": 0.72, "lambda_by_the_element_that_moves": {"W": 0.63, "C": 0.09}, "three_lowest_branches_share_of_lambda_percent": 14, "most_strongly_coupled_share_of_the_zone_that_gives_half_of_lambda_percent": 47, "superconducting_temperature_K": 5.6, "superconducting_temperature_at_other_mu_star_K": {"0.10": 7.4, "0.16": 4.1}, "superconducting_temperature_anisotropic_K": 5.7, "superconducting_temperature_by_mcmillans_formula_K": 6.2, "superconducting_temperature_by_allen_and_dynes_formula_K": 6.4, "superconducting_gap_meV": 0.87, "gap_spread_percent": 24, "london_penetration_depth_nm": 60, "coherence_length_nm": 57, "sommerfeld_coefficient_with_phonon_enhancement_mJ_per_K2_per_mol_of_formula_units": 6.4, "states_of_both_spins_at_fermi_level_per_eV_per_atom": 0.53, "plasma_energy_eV": 4.3, "root_mean_square_fermi_speed_1e6_m_per_s": 0.41, "coupling_weighted_logarithmic_mean_phonon_energy_meV": 19, "coupling_weighted_root_mean_square_phonon_energy_meV": 32, "lambda_times_mean_square_phonon_energy_meV2": 750, "phonon_energy_below_which_half_of_lambda_lies_meV": 16, "highest_phonon_energy_meV": 93}, "measured": ["Measured on W2C (hexagonal): superconducting temperature 2.74 K.", "Measured on CW2 (L'3, P63/mmc): superconducting temperature 2.74 K.", "Measured on W2C (cubic): superconducting temperature 5.2 K."], "ground_state": {"method": "r²SCAN", "program": "dft", "energy_above_hull_meV_per_atom": 110, "magnetic_order": "none"}, "notes_on_the_results": {"notes": ["The values aren't for the structure given, but for the one to which it relaxes again in PBEsol without spin–orbit coupling, where its volume is 1.1% smaller.", "The density of states is averaged over much less than 0.1 eV, and a mean over that range differs from it.", "The anisotropic transition temperature is from equations that let the gap vary over the Fermi surface, and follow the density of states away from the Fermi level. At a quarter of that temperature, the middle 90% of the states at the Fermi level have gaps of 0.78 to 0.99 meV, a spread of 24% of their mean.", "With an eighth of the points on the mesh for the Fermi surface, λ comes out 8% lower, and the transition 1.3 K lower. That is usually mostly the coarser mesh's own error, and no error bar. The density of states on the mesh for the Fermi surface is 3% below the converged one, so λ is probably about as much too low. The figure that is given for the states at the Fermi level is the converged one, and not the mesh's. The phonons' own mesh wasn't refined. At q = (0, 0.5, 0), q = (0, 0.5, 0.5), q = (0.5, 0.5, 0) and q = (0.5, 0.5, 0.5) in the reciprocal axes of the cell that is given, where a distortion would double the primitive cell, the phonons are merely interpolated, so an instability there could be missed."]}, "run_times": {"this_property": ["PBEsol single point, 2 runs (12 atoms): 8 s (72 k-points) and 22 s (588 k-points) on 4 vCPUs (AMD EPYC).", "PBEsol relaxation (12 atoms, 252 k-points, 6 steps): 8 s on 16 vCPUs (AMD EPYC).", "PBEsol+SOC DFPT electron–phonon coupling with its ground state, Boltzmann resistivity and Eliashberg equations (12 atoms, 216 k-points, 8-point q-mesh, 4,096-point fine k- and q-mesh): 10 h on 60 vCPUs (Intel Xeon).", "Together these used 599 vCPU-hours."]}}